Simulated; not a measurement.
{"series": "Wurtzites with 6 Zn on cation sites and 2 anion vacancies, in a cell of 48 formula units, stress-free", "what_changes": "the host", "about": "These values are gathered from the members' own records, and the series may have further members that aren't given here. A pair of members is compared in the methods that have both. The methods disagree on it if two put it in opposite orders, each by more than any stated margin, and it's otherwise too close to tell if one is within that margin. Signs are counted likewise. A percentage is null where the mean size is within the margin. Agreement between methods doesn't show that they're right.", "quantities": [{"quantity": "the rock salt phase's energy over the wurtzite phase's, in meV per formula unit", "methods_and_checks": ["DFT, from structures that the learned potential PET-MAD proposed. Each semilocal functional has its own relaxations, and any other method is a single point on those of r²SCAN+rVV10. Rock salt's cations are always quasi-random. The nearest checks against measurements follow, for r²SCAN+rVV10. The dopant's share past which rock salt is lower than wurtzite, against where it first appears in films: 33% off on 4 values (mark 25%). This missed our marks. It's 49% against 35 to 40% in AlScN, 37% against 58% in ZnMgO, and 19% against 30% in AlCrN."], "members": [{"member": "AlN", "r²SCAN+rVV10": 329.0, "r²SCAN": 371.5, "PBEsol": 250.0, "LDA": 238.1, "HSE06": 333.0}, {"member": "GaN", "r²SCAN+rVV10": 749.1, "r²SCAN": 801.2, "PBEsol": 726.1, "LDA": 742.2, "HSE06": 812.5}, {"member": "Al0.75Sc0.25N", "r²SCAN+rVV10": 109.2, "r²SCAN": 154.1, "PBEsol": 44.9, "LDA": 24.2, "HSE06": 125.0}, {"member": "Al0.67Sc0.33N", "r²SCAN+rVV10": 72.4, "r²SCAN": 116.8, "PBEsol": 17.5, "LDA": -4.7, "HSE06": 91.2}], "agreement": {"margin": 2.0, "all methods": {"on_each_member's_sign": {"agree": 3, "disagree": 1}, "on_each_pair's_order": {"agree": 6, "disagree": 0}}, "r²SCAN against r²SCAN+rVV10": {"on_each_member's_sign": {"agree": 4, "disagree": 0}, "on_each_pair's_order": {"agree": 6, "disagree": 0}, "mean_difference": 46.0, "mean_absolute_difference_as_percent_of_the_mean_size": 14.6, "mean_absolute_difference_in_changes_between_members_as_percent_of_their_mean_size": 1.3}, "PBEsol against r²SCAN+rVV10": {"on_each_member's_sign": {"agree": 4, "disagree": 0}, "on_each_pair's_order": {"agree": 6, "disagree": 0}, "mean_difference": -55.3, "mean_absolute_difference_as_percent_of_the_mean_size": 17.6, "mean_absolute_difference_in_changes_between_members_as_percent_of_their_mean_size": 7.9}, "LDA against r²SCAN+rVV10": {"on_each_member's_sign": {"agree": 3, "disagree": 1}, "on_each_pair's_order": {"agree": 6, "disagree": 0}, "mean_difference": -65.0, "mean_absolute_difference_as_percent_of_the_mean_size": 20.6, "mean_absolute_difference_in_changes_between_members_as_percent_of_their_mean_size": 11.6}, "HSE06 against r²SCAN+rVV10": {"on_each_member's_sign": {"agree": 4, "disagree": 0}, "on_each_pair's_order": {"agree": 6, "disagree": 0}, "mean_difference": 25.5, "mean_absolute_difference_as_percent_of_the_mean_size": 8.1, "mean_absolute_difference_in_changes_between_members_as_percent_of_their_mean_size": 8.1}}}, {"quantity": "the wurtzite phase's gap, in eV", "methods_and_checks": ["DFT, from structures that the learned potential PET-MAD proposed. Each semilocal functional has its own relaxations, and any other method is a single point on those of r²SCAN+rVV10. The gap counts a defect's level. The nearest checks against measurements follow. The HSE06 gap, against AlScN, AlBN, AlYN and ZnMgO films: 12% off on 13 values (mark 10%); the changes are 39% off; 7 of 8 go the right way. This missed our marks."], "members": [{"member": "AlN", "r²SCAN+rVV10": 1.31, "r²SCAN": 1.4, "PBEsol": 1.1, "LDA": 1.11, "HSE06": 2.06}, {"member": "GaN", "r²SCAN+rVV10": 0.81, "r²SCAN": 0.9, "PBEsol": 0.62, "LDA": 0.64, "HSE06": 1.6}, {"member": "Al0.75Sc0.25N", "r²SCAN+rVV10": 1.52, "r²SCAN": 1.6, "PBEsol": 1.26, "LDA": 1.25, "HSE06": 2.21}, {"member": "Al0.67Sc0.33N", "r²SCAN+rVV10": 1.29, "r²SCAN": 1.39, "PBEsol": 1.1, "LDA": 1.08, "HSE06": 1.99}], "agreement": {"margin": 0.03, "all methods": {"on_each_member's_sign": {"agree": 4, "disagree": 0}, "on_each_pair's_order": {"agree": 5, "disagree": 0, "too_close_to_tell": 1}}, "r²SCAN against r²SCAN+rVV10": {"on_each_member's_sign": {"agree": 4, "disagree": 0}, "on_each_pair's_order": {"agree": 5, "disagree": 0, "too_close_to_tell": 1}, "mean_difference": 0.09, "mean_absolute_difference_as_percent_of_the_mean_size": 7.3, "mean_absolute_difference_in_changes_between_members_as_percent_of_their_mean_size": 2.8}, "PBEsol against r²SCAN+rVV10": {"on_each_member's_sign": {"agree": 4, "disagree": 0}, "on_each_pair's_order": {"agree": 5, "disagree": 0, "too_close_to_tell": 1}, "mean_difference": -0.212, "mean_absolute_difference_as_percent_of_the_mean_size": 17.2, "mean_absolute_difference_in_changes_between_members_as_percent_of_their_mean_size": 10.7}, "LDA against r²SCAN+rVV10": {"on_each_member's_sign": {"agree": 4, "disagree": 0}, "on_each_pair's_order": {"agree": 5, "disagree": 0, "too_close_to_tell": 1}, "mean_difference": -0.212, "mean_absolute_difference_as_percent_of_the_mean_size": 17.2, "mean_absolute_difference_in_changes_between_members_as_percent_of_their_mean_size": 14.4}, "HSE06 against r²SCAN+rVV10": {"on_each_member's_sign": {"agree": 4, "disagree": 0}, "on_each_pair's_order": {"agree": 5, "disagree": 0, "too_close_to_tell": 1}, "mean_difference": 0.732, "mean_absolute_difference_as_percent_of_the_mean_size": 59.4, "mean_absolute_difference_in_changes_between_members_as_percent_of_their_mean_size": 16.3}}}, {"quantity": "the barrier to uniform reversal by the layered hexagonal structure, in meV per formula unit", "methods_and_checks": ["DFT, from structures that the learned potential PET-MAD proposed. Each semilocal functional has its own relaxations, and any other method is a single point on those of r²SCAN+rVV10. A barrier is its top over the starting state, so it leaves out the larger climb from any lower structure on the way. Barriers have no measured values. The nearest checks against measurements follow, for r²SCAN+rVV10. The steepest slope of a uniform reversal's energy against its polarisation, in stress-free cells, against alloy films' coercive fields: 4.0 times as large on 9 values (mark 50%). This missed our marks. In clamped AlScN it's 6 times. Films switch by nuclei and moving walls. That slope's relative changes, against those of coercive fields: the changes are 39% off; 12 of 14 go the right way. This met our marks."], "members": [{"member": "AlN", "r²SCAN+rVV10": 204.8, "r²SCAN": 214.6, "PBEsol": 179.2, "LDA": 178.6, "HSE06": 207.5}, {"member": "GaN", "r²SCAN+rVV10": 410.1, "r²SCAN": 418.2, "PBEsol": 393.6, "LDA": 408.8, "HSE06": 416.2}, {"member": "Al0.75Sc0.25N", "r²SCAN+rVV10": 80.4, "r²SCAN": 89.7, "PBEsol": 55.7, "LDA": 50.6, "HSE06": 82.9}, {"member": "Al0.67Sc0.33N", "r²SCAN+rVV10": 46.8, "r²SCAN": 55.9, "PBEsol": 32.1, "LDA": 26.4, "HSE06": 49.2}], "agreement": {"margin": 2.0, "all methods": {"on_each_member's_sign": {"agree": 4, "disagree": 0}, "on_each_pair's_order": {"agree": 6, "disagree": 0}}, "r²SCAN against r²SCAN+rVV10": {"on_each_member's_sign": {"agree": 4, "disagree": 0}, "on_each_pair's_order": {"agree": 6, "disagree": 0}, "mean_difference": 9.07, "mean_absolute_difference_as_percent_of_the_mean_size": 4.9, "mean_absolute_difference_in_changes_between_members_as_percent_of_their_mean_size": 0.4}, "PBEsol against r²SCAN+rVV10": {"on_each_member's_sign": {"agree": 4, "disagree": 0}, "on_each_pair's_order": {"agree": 6, "disagree": 0}, "mean_difference": -20.4, "mean_absolute_difference_as_percent_of_the_mean_size": 11.0, "mean_absolute_difference_in_changes_between_members_as_percent_of_their_mean_size": 3.4}, "LDA against r²SCAN+rVV10": {"on_each_member's_sign": {"agree": 4, "disagree": 0}, "on_each_pair's_order": {"agree": 6, "disagree": 0}, "mean_difference": -19.4, "mean_absolute_difference_as_percent_of_the_mean_size": 10.5, "mean_absolute_difference_in_changes_between_members_as_percent_of_their_mean_size": 7.5}, "HSE06 against r²SCAN+rVV10": {"on_each_member's_sign": {"agree": 4, "disagree": 0}, "on_each_pair's_order": {"agree": 6, "disagree": 0}, "mean_difference": 3.42, "mean_absolute_difference_as_percent_of_the_mean_size": 1.8, "mean_absolute_difference_in_changes_between_members_as_percent_of_their_mean_size": 0.9}}}, {"quantity": "the barrier on the lowest free path found, in meV per formula unit", "methods_and_checks": ["DFT, from structures that the learned potential PET-MAD proposed. Each semilocal functional has its own relaxations, and any other method is a single point on those of r²SCAN+rVV10. A barrier is its top over the starting state, so it leaves out the larger climb from any lower structure on the way. On a free path the rows of atoms needn't reverse in step, so its barrier depends on the cell's size. The main method is r²SCAN+rVV10. The other methods have only the saddle that is highest in the main one. Barriers have no measured values. The nearest checks against measurements follow, for r²SCAN+rVV10. The steepest slope of a uniform reversal's energy against its polarisation, in stress-free cells, against alloy films' coercive fields: 4.0 times as large on 9 values (mark 50%). This missed our marks. In clamped AlScN it's 6 times. Films switch by nuclei and moving walls. That slope's relative changes, against those of coercive fields: the changes are 39% off; 12 of 14 go the right way. This met our marks."], "members": [{"member": "AlN", "r²SCAN+rVV10": 78.5, "r²SCAN": 75.1, "PBEsol": 76.4, "LDA": 79.5, "HSE06": 74.8}, {"member": "GaN", "r²SCAN+rVV10": 104.6, "r²SCAN": 98.7, "PBEsol": 97.9, "LDA": 105.0, "HSE06": 94.5}, {"member": "Al0.75Sc0.25N", "r²SCAN+rVV10": 55.0, "r²SCAN": 53.5, "PBEsol": 51.2, "LDA": 52.1, "HSE06": 52.8}, {"member": "Al0.67Sc0.33N", "note": "Its own record lists a doubt. In PBEsol and LDA no saddle was found near the free path's top, so it has no value there.", "r²SCAN+rVV10": 34.4, "r²SCAN": 44.1, "HSE06": 36.8}], "agreement": {"margin": 2.0, "all methods": {"on_each_member's_sign": {"agree": 4, "disagree": 0}, "on_each_pair's_order": {"agree": 6, "disagree": 0}}, "r²SCAN against r²SCAN+rVV10": {"on_each_member's_sign": {"agree": 4, "disagree": 0}, "on_each_pair's_order": {"agree": 6, "disagree": 0}, "mean_difference": -0.275, "mean_absolute_difference_as_percent_of_the_mean_size": 7.5, "mean_absolute_difference_in_changes_between_members_as_percent_of_their_mean_size": 20.8}, "HSE06 against r²SCAN+rVV10": {"on_each_member's_sign": {"agree": 4, "disagree": 0}, "on_each_pair's_order": {"agree": 6, "disagree": 0}, "mean_difference": -3.4, "mean_absolute_difference_as_percent_of_the_mean_size": 6.8, "mean_absolute_difference_in_changes_between_members_as_percent_of_their_mean_size": 16.7}, "PBEsol against r²SCAN+rVV10": {"on_each_member's_sign": {"agree": 3, "disagree": 0}, "on_each_pair's_order": {"agree": 3, "disagree": 0}, "mean_difference": -4.2, "mean_absolute_difference_as_percent_of_the_mean_size": 5.3, "mean_absolute_difference_in_changes_between_members_as_percent_of_their_mean_size": 9.3}, "LDA against r²SCAN+rVV10": {"on_each_member's_sign": {"agree": 3, "disagree": 0}, "on_each_pair's_order": {"agree": 3, "disagree": 0}, "mean_difference": -0.5, "mean_absolute_difference_as_percent_of_the_mean_size": 1.8, "mean_absolute_difference_in_changes_between_members_as_percent_of_their_mean_size": 7.9}}}, {"quantity": "the polarisation that reverses by the layered hexagonal structure, in μC/cm²", "methods_and_checks": ["DFT, from structures that the learned potential PET-MAD proposed. Each semilocal functional has its own relaxations, and any other method is a single point on those of r²SCAN+rVV10. The nearest checks against measurements follow, for r²SCAN+rVV10. The polarisation, against the remanent one of AlScN, AlBN, AlYN, AlGdN, GaScN and ZnMgO films: 7% off on 15 values (mark 10%); the changes are 37% off; 6 of 6 go the right way. This met our marks."], "members": [{"member": "AlN", "r²SCAN+rVV10": 123.6, "r²SCAN": 123.4, "PBEsol": 122.7, "LDA": 124.8}, {"member": "GaN", "r²SCAN+rVV10": 125.2, "r²SCAN": 124.5, "PBEsol": 124.9, "LDA": 127.6}, {"member": "Al0.75Sc0.25N", "r²SCAN+rVV10": 101.5, "r²SCAN": 102.3, "PBEsol": 100.4, "LDA": 100.8}, {"member": "Al0.67Sc0.33N", "r²SCAN+rVV10": 86.6, "r²SCAN": 88.2, "PBEsol": 84.0, "LDA": 81.7}], "agreement": {"margin": 0.3, "all methods": {"on_each_member's_sign": {"agree": 4, "disagree": 0}, "on_each_pair's_order": {"agree": 6, "disagree": 0}}, "r²SCAN against r²SCAN+rVV10": {"on_each_member's_sign": {"agree": 4, "disagree": 0}, "on_each_pair's_order": {"agree": 6, "disagree": 0}, "mean_difference": 0.375, "mean_absolute_difference_as_percent_of_the_mean_size": 0.8, "mean_absolute_difference_in_changes_between_members_as_percent_of_their_mean_size": 5.7}, "PBEsol against r²SCAN+rVV10": {"on_each_member's_sign": {"agree": 4, "disagree": 0}, "on_each_pair's_order": {"agree": 6, "disagree": 0}, "mean_difference": -1.22, "mean_absolute_difference_as_percent_of_the_mean_size": 1.1, "mean_absolute_difference_in_changes_between_members_as_percent_of_their_mean_size": 5.1}, "LDA against r²SCAN+rVV10": {"on_each_member's_sign": {"agree": 4, "disagree": 0}, "on_each_pair's_order": {"agree": 6, "disagree": 0}, "mean_difference": -0.5, "mean_absolute_difference_as_percent_of_the_mean_size": 2.1, "mean_absolute_difference_in_changes_between_members_as_percent_of_their_mean_size": 17.3}}}]}